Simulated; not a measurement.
{"formula": "ZnMoO4", "space_group": "P-1", "property": "lattice thermal conductivity", "of": {"temperature_K": 300}, "method": {"name": "the phonons' Boltzmann equation with three-phonon, four-phonon and isotope scattering, and wave-like tunnelling between branches, on forces from r²SCAN", "program": "The DFT code, and phono3py 4.13, with our own scripts for the force constants, the four-phonon rates and the isotopes' scattering", "known_error": "In our test of r²SCAN near 300 K on 7 crystals with such strongly damped phonons, it was typically a factor of 1.4 from the measured value, and mostly too low. Our first tests had four-phonon rates from the quartic constants alone. With this record's method, on r²SCAN's or r²SCAN+rVV10's forces from the DFT code, 68 crystals' conductivities near 300 K lay a median of 12% above their measured values, and missed them by a factor of 1.3 on average. Most of those have no molecular ion."}, "notes": ["The conductivity is a mean over directions, for the perfect lattice as it is at 0 K, whether or not that survives to this temperature.", "The force constants were fitted to the forces in 142 randomly displaced supercells, with Born charges found by perturbation theory with r²SCAN.", "The strongest bonds set the cubic forces' share, which says little of a loosely held atom.", "The carriers' medians are weighted by the heat that each mode carries, and that of the free path needn't be the product of the other two. These medians follow whichever modes still carry the heat, so more scattering can raise them.", "Branches are counted from the lowest at each wavevector.", "The phonons' mesh has 125 wavevectors, and a listed mode's share of the heat is that of all its equivalent wavevectors together. The modes nearest Γ also stand for the longer waves that the mesh misses, so their shares, and those of the lowest frequencies, depend on the mesh.", "Tunnelling between branches is in the conductivity, and is left out of the shares of the heat and of the medians.", "The grains' walls are taken to scatter every phonon. The values by axis within one grain have the bulk crystal's tunnelling.", "An element's sites are numbered in the order in which the structure lists them.", "Wavevectors q are in the reciprocal axes of the conventional cell.", "The remaining notes are on the crystal's structure and ground state.", "In a wide-gap oxide of Ti, V, Nb, Ta, Mo or W, the gap in r²SCAN is typically 0 to 15% below the measured edge of absorption, by our tests."], "caution": "Some of these results are doubtful; see the notes after them.", "values": {"conductivity_W_per_m_K": 1.5, "conductivity_by_axis_W_per_m_K": {"a": 1.6, "b": 1.4, "c": 1.4}, "isotopically_pure_conductivity_W_per_m_K": 1.5, "conductivity_in_100_nm_grains_W_per_m_K": 1.3, "conductivity_by_axis_within_one_100_nm_grain_W_per_m_K": {"a": 1.4, "b": 1.2, "c": 1.2}, "frequency_below_which_heat_is_carried_in_100_nm_grains_cm-1": {"50%": 47, "90%": 214}, "percent_of_heat_by_the_lowest_three_branches_in_100_nm_grains": 65, "lattice_thermal_diffusivity_mm2_per_s": 0.67, "isochoric_heat_capacity_MJ_per_m3_K": 2.18, "heat_carriers": {"median_free_path_nm": 13, "median_speed_km_per_s": 2.2, "median_lifetime_ps": 5.4, "percent_of_heat_capacity_that_carries_half_the_heat": 0.59}, "frequency_below_which_heat_is_carried_cm-1": {"50%": 42, "90%": 180}, "percent_of_heat_by_frequency_cm-1": {"0 to 50": 60, "50 to 100": 22, "100 to 150": 6, "150 to 200": 3, "200 to 250": 2, "250 to 300": 1, "300 to 350": 2, "over 350": 4}, "percent_of_heat_by_branch": {"1": 29, "2": 27, "3": 15, "4": 2, "5": 1, "6": 1, "7 to 108": 24}, "modes_that_carry_the_most_heat": [{"branch": 2, "at": "q = (1/5, 0, 0)", "equivalent_wavevectors": 2, "frequency_cm-1": 27, "speed_km_per_s": 2.6, "lifetime_ps": 26, "percent_of_heat": 4.5}, {"branch": 1, "at": "q = (0, 0, 1/5)", "equivalent_wavevectors": 2, "frequency_cm-1": 17, "speed_km_per_s": 2.3, "lifetime_ps": 43, "percent_of_heat": 4.3}, {"branch": 3, "at": "q = (0, 0, 1/5)", "equivalent_wavevectors": 2, "frequency_cm-1": 34, "speed_km_per_s": 4.4, "lifetime_ps": 10, "percent_of_heat": 3.9}, {"branch": 2, "at": "q = (0, 1/5, −1/5)", "equivalent_wavevectors": 2, "frequency_cm-1": 26, "speed_km_per_s": 2.5, "lifetime_ps": 27, "percent_of_heat": 3.5}, {"branch": 3, "at": "q = (0, 1/5, 0)", "equivalent_wavevectors": 2, "frequency_cm-1": 42, "speed_km_per_s": 4.5, "lifetime_ps": 6.5, "percent_of_heat": 3.1}, {"branch": 1, "at": "q = (1/5, 0, −1/5)", "equivalent_wavevectors": 2, "frequency_cm-1": 25, "speed_km_per_s": 2.7, "lifetime_ps": 14, "percent_of_heat": 2.6}, {"branch": 2, "at": "q = (0, 1/5, 0)", "equivalent_wavevectors": 2, "frequency_cm-1": 22, "speed_km_per_s": 2.7, "lifetime_ps": 14, "percent_of_heat": 2.3}, {"branch": 1, "at": "q = (0, 1/5, 0)", "equivalent_wavevectors": 2, "frequency_cm-1": 20, "speed_km_per_s": 2.4, "lifetime_ps": 16, "percent_of_heat": 2.2}], "heat_capacity_weighted_anharmonic_linewidth_percent_of_frequency": 4.2, "cubic_forces_at_classical_thermal_displacements_percent_of_harmonic": 14, "four_phonon_percent_of_heat_carrying_phonons_scattering": 9, "tunnelling_percent_of_conductivity": 34}, "structure": {"cell": {"a": 6.955, "b": 8.341, "c": 9.695, "alpha": 96.59, "beta": 107.03, "gamma": 101.72}, "sites": [["Zn", "2i", 0.0321, 0.1144, 0.2875], ["Zn", "2i", 0.2537, 0.6951, 0.91], ["Zn", "2i", 0.4661, 0.3054, 0.512], ["Mo", "2i", 0.0224, 0.2962, 0.625], ["Mo", "2i", 0.3003, 0.3969, 0.1602], ["Mo", "2i", 0.4944, 0.0111, 0.2434], ["O", "2i", 0.0221, 0.123, 0.7143], ["O", "2i", 0.0486, 0.268, 0.143], ["O", "2i", 0.1424, 0.272, 0.4837], ["O", "2i", 0.1519, 0.4805, 0.753], ["O", "2i", 0.235, 0.7011, 0.4613], ["O", "2i", 0.2545, 0.5618, 0.0725], ["O", "2i", 0.2642, 0.8668, 0.7625], ["O", "2i", 0.3398, 0.9048, 0.07], ["O", "2i", 0.3506, 0.1374, 0.3179], ["O", "2i", 0.441, 0.2892, 0.0768], ["O", "2i", 0.4466, 0.4776, 0.3501], ["O", "2i", 0.4498, 0.1345, 0.6462]], "relaxed_in": "r²SCAN", "starting_structure": "a measured one from the Crystallography Open Database"}, "ground_state": {"method": "r²SCAN", "program": "dft", "energy_above_hull_meV_per_atom": 0, "magnetic_order": "none"}, "notes_on_the_results": {"notes": ["The isotopes' scattering is by Tamura's formula, with each atom's density of modes from our own sum over 9,259 wavevectors, in place of phono3py's widths.", "The four-phonon rates are our own sum of the golden rule. Beside the quartic constants, their amplitude has the cubic ones in second order, which cancel much of the quartic term where stiff bonds swing.", "Resonances, which the three-phonon rates already count, are subtracted from the four-phonon ones, and a rate that then falls below zero is set to zero.", "The conductivity would be 7% higher without four-phonon scattering, and unchanged in the relaxation-time approximation.", "Our own correction for the longest sound waves, which phono3py's mesh samples poorly, gives 13% of the conductivity.", "Tunnelling isn't calculated again for the mean values without four-phonon scattering, with one isotope of each element and in grains, but is held at 0.49 W/(m K).", "By the fitted force constants, the lowest optical mode at Γ is 52 cm⁻¹, with 39% of its kinetic energy on O, 38% on Mo (26% on Mo1) and 23% on Zn (14% on Zn1); and the lowest mode of the waves that double the cell, at q = (0, 0, 1/2), is 35 cm⁻¹, moving the atoms mostly along a, with 40% of its kinetic energy on Mo (21% on Mo1 and 14% on Mo3), 30% on Zn (13% on Zn3 and 10% on Zn1) and 30% on O. Under 40 cm⁻¹ the fit can be off by tens of cm⁻¹, and can hide a weak instability.", "At 300 K its phonons are strongly damped. Heat then also shifts their frequencies, which is left out, and can change the value by a third or more.", "A separate calculation of its harmonic spectrum, by frozen waves, found no imaginary mode at its own wavevectors."]}, "run_times": {"this_property": ["Drawing of randomly displaced supercells: 7 s on 4 vCPUs (AMD EPYC).", "r²SCAN single point, 146 runs: from 10 s (108 atoms, 2 k-points) to 65 s (180 atoms, 4 k-points) on 16 vCPUs (AMD EPYC), summing to 57 min.", "r²SCAN DFPT permittivity and Born charges with their ground state (36 atoms, 24 k-points, further k-points of its own for the field's response): 34 s on 16 vCPUs (AMD EPYC).", "phono3py and our own script, phonon Boltzmann transport with three-phonon scattering and randomly sampled four-phonon processes, after a fit of force constants to given forces (36 atoms, 125 three-phonon q-points): 28 min on 60 vCPUs (AMD EPYC).", "Together these used 44 vCPU-hours."]}}